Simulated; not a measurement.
{"molecule": "RuF2Cl", "what": "The cross section and rate for the ionisation of chlorodifluororuthenium by electrons, with its polarisability, in the gas", "formula": "ClF2Ru", "about": "Each species is calculated as one molecule in vacuum, in its lowest form found. Molecules are chosen to fill series, and some have never been made.", "series": ["The ions of MF2Cl, in the gas", "The ions of RuClX2, in the gas", "The ions of RuF2X, in the gas", "The ions of RuFₙCl, in the gas", "The ions of RuF₃₋ₙClₙ, in the gas", "The ions of RuF2Clₙ, in the gas"], "method": {"structure": "The lowest form found of the neutral, a quartet, from starts that the learned potential OrbMol-v2 proposed. It was relaxed in ωB97X-D3(BJ), in PySCF.", "cross_section": "The binary-encounter-Bethe (BEB) model of Kim and Rudd (Phys. Rev. A 50, 3954), a formula with no fitted constant, on the binding and kinetic energies of Hartree–Fock orbitals from PySCF 2.15.1. Those are in def2-TZVP. The level with the largest share (84%) of the orbital that ωB97X-D3(BJ)'s ion lacks is moved to ωB97M-V's vertical ionisation energy, as is any that lies above that, and the others keep Hartree–Fock's energies, which are often too deep. The rates depend strongly on those levels, so they're rougher than the peak. It's the total over all the ions that a collision gives, but leaves out excitation followed by autoionisation. Orbitals of like energies are listed together. Atoms beyond Ne have that basis uncontracted, and SBKJC core potentials, after Huo and Kim (Chem. Phys. Lett. 319, 576). Ionisation from those cores is left out.", "on_G₀W₀'s_levels": "The same sum, on ωB97X-D3(BJ)'s orbitals in that basis, with their binding energies from PySCF's G₀W₀ (density-fitted, by analytic continuation), and with no level moved. Each estimates a band of the photoelectron spectrum, without spin–orbit coupling, though beyond about 20 eV a real band often breaks up into satellites. Levels that DFT puts deeper than 40 eV only keep DFT's energies, and are marked so. A level's make-up is Löwdin's, in the free atoms' orbitals. Each spin has levels of its own, which only roughly stand for the ion's multiplets.", "dipole_and_polarisability": "ωB97M-V without its VV10 term, in PySCF, with all electrons in x2c-TZVPPall and diffuse functions. The polarisability is the electronic part alone, from the dipole in small static fields."}, "checks_against_measurements": ["On 1 measured peak cross section of a transition metal's compound, BEB on Hartree–Fock's levels is off by 0.30 Å² (2.0%), but that is too few to judge. BEB on G₀W₀'s levels is off by 9.7%.", "The rates, and the cross sections away from the peak, aren't checked.", "On 23 measured first photoelectron bands of transition metals' compounds (mostly closed shells), G₀W₀ is off by a mean of 0.25 eV (2.6%) and at most 0.7 eV, which passes the limit of 5% that was set beforehand. Their deeper levels aren't checked.", "On 16 measured polarisabilities (of hydrides, halides, three metallocenes and OsO4), ωB97M-V is off by a mean of 0.31 Å³ (3.6%), which passes the limit of 6% that was set beforehand, as do its trends. It had no case like this one, so this counts as unchecked."], "vertical_ionisation_energy_eV": {"ωB97M-V": 10.58, "PBE0-D3(BJ)": 10.32, "r²SCAN-D4": 9.94, "B2GP-PLYP-D3(BJ)": 10.51, "CCSD(T)": 10.35}, "Hartree–Fock_orbitals_[binding_eV,kinetic_eV,electrons]": [[11.9, 38.5, 1, "moved to the ionisation energy"], [12.3, 30.9, 2], [12.6, 26.7, 1], [13.3, 37.3, 1], [14.5, 28.7, 1], [15.3, 58.0, 1], [15.4, 90.5, 2], [17.0, 82.1, 4], [17.1, 68.1, 2], [17.5, 76.3, 2], [18.0, 80.5, 2], [19.4, 79.2, 1], [20.3, 75.0, 2], [20.8, 71.7, 1], [29.2, 15.9, 2], [41.9, 106.7, 3], [42.7, 104.9, 1], [61.5, 60.7, 3], [68.1, 60.5, 3], [89.6, 37.7, 1], [95.0, 37.4, 1], [715.1, 1013.4, 4]], "BEB_cross_section_Å²": {"12 eV": 0.0741, "15 eV": 0.625, "20 eV": 2.15, "30 eV": 4.95, "50 eV": 7.63, "70 eV": 8.53, "100 eV": 8.77, "200 eV": 7.6, "500 eV": 4.82, "1000 eV": 3.02}, "its_peak": {"eV": 94, "Å²": 8.78}, "BEB_rate_coefficient_for_Maxwellian_electrons_m³_per_s": {"kT = 2 eV": {"value": 9.1e-17, "with_the_methods'_highest_and_lowest_ionisation_energies": [9.1e-17, 1.1e-16]}, "kT = 3 eV": {"value": 9.5e-16, "with_the_methods'_highest_and_lowest_ionisation_energies": [9.5e-16, 1.1e-15]}, "kT = 5 eV": {"value": 7.7e-15, "with_the_methods'_highest_and_lowest_ionisation_energies": [7.7e-15, 8.1e-15]}, "kT = 10 eV": {"value": 4.8e-14, "with_the_methods'_highest_and_lowest_ionisation_energies": [4.8e-14, 4.9e-14]}}, "on_G₀W₀'s_levels": {"G₀W₀_levels_[binding_eV,kinetic_eV,electrons,make-up]": [[10.4, 50.3, 1, "55% Cl 3p, 43% Ru 4d"], [11.0, 56.8, 1, "56% Cl 3p, 30% Ru 4d"], [11.1, 41.8, 1, "72% Cl 3p, 26% Ru 4d"], [11.8, 32.1, 1, "86% Cl 3p"], [12.0, 50.8, 1, "44% Ru 4d, 36% Cl 3p"], [12.1, 91.7, 1, "55% Ru 4d, 44% F 2p"], [12.7, 64.0, 1, "39% Cl 3p, 38% F 2p"], [12.9, 43.9, 1, "53% Ru 4d, 45% Cl 3p"], [13.5, 32.2, 1, "74% Cl 3p"], [13.7, 53.9, 1, "69% Ru 4d, 27% Cl 3p"], [14.5, 52.0, 1, "47% Ru 4d, 38% Cl 3p"], [14.6, 81.1, 2, "96% F 2p"], [15.0, 86.9, 2, "96% F 2p"], [15.3, 78.1, 2, "84% F 2p"], [15.4, 83.2, 1, "95% F 2p"], [15.5, 72.6, 1, "74% F 2p, 22% Ru 4d"], [16.8, 71.2, 2, "53% F 2p, 45% Ru 4d"], [17.0, 80.2, 1, "74% F 2p, 20% Ru 4d"], [17.5, 80.1, 1, "69% F 2p, 26% Ru 4d"], [24.9, 16.1, 2, "92% Cl 3s"], [35.9, 108.4, 3, "95% F 2s"], [36.5, 106.2, 1, "89% F 2s"], [55.3, 60.6, 3, "99% Ru 4p", "DFT's"], [57.9, 60.6, 3, "99% Ru 4p", "DFT's"], [79.0, 37.6, 1, "99% Ru 4s", "DFT's"], [81.3, 37.6, 1, "99% Ru 4s", "DFT's"], [673.8, 1012.9, 4, "100% F 1s", "DFT's"]], "BEB_cross_section_Å²": {"12 eV": 0.16, "15 eV": 1.06, "20 eV": 3.3, "30 eV": 6.61, "50 eV": 9.6, "70 eV": 10.6, "100 eV": 10.7, "200 eV": 9.15, "500 eV": 5.72, "1000 eV": 3.56}, "its_peak": {"eV": 90, "Å²": 10.8}, "BEB_rate_coefficient_for_Maxwellian_electrons_m³_per_s": {"kT = 2 eV": 1.6e-16, "kT = 3 eV": 1.5e-15, "kT = 5 eV": 1.1e-14, "kT = 10 eV": 6.5e-14}, "agreement": "Its first level, at 10.37 eV, is 2% below ωB97M-V's vertical ionisation energy without its spin–orbit shift. Its peak is 23% above that on Hartree–Fock's levels, and its rate at kT = 3 eV is 60% above theirs."}, "in_ωB97M-V": {"dipole_moment_D": 2.12, "mean_polarisability_Å³": 8.29}, "atoms_in_ωB97X-D3(BJ)_Å": "Ru 0.000 0.000 0.000; F 1.121 -1.457 0.124; F -1.522 1.038 0.018; Cl 1.486 1.551 -0.520", "run_times": ["ωB97X-D3(BJ) relaxations of a neutral species, with its vibrations, and its single points in four functionals and with spin–orbit coupling, and its ions at that structure, its Hartree–Fock orbitals and its dipole in small fields, in PySCF (4 atoms): 1,518 s on 4 vCPUs (AMD EPYC).", "ωB97X-D3(BJ) single points of a neutral and its cation, with the neutral's Hartree–Fock orbitals and G0W0 levels, in PySCF (4 atoms): 69 s on 4 vCPUs (Intel Xeon)."]}